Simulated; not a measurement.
{"formula": "Mo8P5", "space_group": "Pm", "property": "plasma frequency and Fermi velocity", "method": {"name": "r²SCAN", "program": "The DFT code and BoltzTraP2 26.3.1", "known_error": "In our tests on 28 metals, its plasma frequencies missed the measured ones by 13% in the median and were mostly too high, most of all in the magnets Fe and FeSn, at 1.7 and 2.6 times the measured."}, "notes": ["BoltzTraP2 interpolated the bands from 834 irreducible k-points. The sums over the Fermi surface are at 300 K, without spin–orbit coupling. The plasma frequency is Drude's, unscreened. All electrons are taken to have one mean free path λ, which isn't calculated. Correlations that make electrons heavier are left out."], "structure": {"cell": {"a": 6.537, "b": 3.204, "c": 9.412, "beta": 109.51}, "sites": [["Mo", "1a", 0, 0, 0], ["Mo", "1a", 0.008, 0, 0.3215], ["Mo", "1a", 0.2142, 0, 0.7545], ["Mo", "1a", 0.4451, 0, 0.5316], ["Mo", "1a", 0.568, 0, 0.0589], ["Mo", "1b", 0.3394, 0.5, 0.2499], ["Mo", "1b", 0.6071, 0.5, 0.8029], ["Mo", "1b", 0.8177, 0.5, 0.5324], ["P", "1a", 0.6337, 0, 0.3262], ["P", "1a", 0.8337, 0, 0.733], ["P", "1b", 0.187, 0.5, 0.5397], ["P", "1b", 0.2727, 0.5, 0.9595], ["P", "1b", 0.8628, 0.5, 0.127]], "relaxed_in": "r²SCAN", "starting_structure": "a measured one from the Crystallography Open Database"}, "values": {"plasma_frequency_eV": 2.92, "rms_fermi_velocity_1e5_m_per_s": 2.92, "resistivity_times_mean_free_path_1e-16_ohm_m2": 18.9, "lowest_plasma_frequency_eV": 1.69, "highest_plasma_frequency_eV": 4.41, "resistivity_times_mean_free_path_along_best_axis_1e-16_ohm_m2": 9.01, "resistivity_times_mean_free_path_along_worst_axis_1e-16_ohm_m2": 47.4}, "ground_state": {"method": "r²SCAN", "program": "dft", "energy_above_hull_meV_per_atom": 31, "magnetic_order": "none"}, "notes_on_the_results": {"notes": ["The plasma frequency is 4.41 eV along b, 1.79 at 8° from a and 1.69 at 8° from the normal to the ab plane, with a root mean square of 2.92.", "The resistivity times λ is 9.01 × 10⁻¹⁶ Ω m² along b, 37.9 at 9° from a and 47.4 at 9° from the normal to the ab plane, with a harmonic mean of 18.9."]}, "run_times": {"this_property": ["r²SCAN single point with band energies, 5 runs (13 atoms, 270 k-points): from 16 s (bands at 118 k-points) to 43 s (bands at 834 k-points) on 16 vCPUs (AMD EPYC), summing to 2.4 min.", "BoltzTraP2, band interpolation and Boltzmann transport, 3 runs (13 atoms, 8 bands): from 3 s (118 irreducible k-points) to 5 s (834 irreducible k-points) on 4 vCPUs (AMD EPYC), summing to 11 s.", "Together these used 40 vCPU-minutes."]}}